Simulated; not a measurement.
{"formula": "SrHg2Sn2", "space_group": "C2/m", "property": "plasma frequency and Fermi velocity", "method": {"name": "r²SCAN", "program": "The DFT code and BoltzTraP2 26.3.1", "known_error": "In our tests on 28 metals, its plasma frequencies missed the measured ones by 13% in the median and were mostly too high, most of all in the magnets Fe and FeSn, at 1.7 and 2.6 times the measured."}, "notes": ["BoltzTraP2 interpolated the bands from 1667 irreducible k-points. The sums over the Fermi surface are at 300 K, without spin–orbit coupling. The plasma frequency is Drude's, unscreened. All electrons are taken to have one mean free path λ, which isn't calculated. Correlations that make electrons heavier are left out."], "caution": "The crystal's structure or ground state is in some doubt; see the notes after the results.", "structure": {"cell": {"a": 12.843, "b": 4.949, "c": 10.102, "beta": 118.07}, "sites": [["Sr", "4i", 0.1753, 0, 0.2154], ["Hg", "4i", 0.1554, 0, 0.8563], ["Hg", "4i", 0.3909, 0, 0.5923], ["Sn", "4i", 0.1253, 0, 0.5565], ["Sn", "4i", 0.4381, 0, 0.0901]], "relaxed_in": "r²SCAN", "starting_structure": "a calculated one from the Materials Project"}, "values": {"plasma_frequency_eV": 2.89, "rms_fermi_velocity_1e5_m_per_s": 6.81, "resistivity_times_mean_free_path_1e-16_ohm_m2": 41.8, "lowest_plasma_frequency_eV": 2.48, "highest_plasma_frequency_eV": 3.17, "resistivity_times_mean_free_path_along_best_axis_1e-16_ohm_m2": 33.7, "resistivity_times_mean_free_path_along_worst_axis_1e-16_ohm_m2": 52.4}, "ground_state": {"method": "r²SCAN", "program": "dft", "energy_above_hull_meV_per_atom": 0, "magnetic_order": "none"}, "notes_on_the_results": {"notes": ["The plasma frequency is 3.17 eV along b, 2.99 at 21° from the normal to the ab plane and 2.48 at 6° from [10−1], with a root mean square of 2.89. On their own k-mesh, these sums have 0.20 states per eV and atom at the Fermi level.", "The resistivity times λ is 33.7 × 10⁻¹⁶ Ω m² along b, 43.3 at 15° from the normal to the ab plane and 52.4 at 15° from a, with a harmonic mean of 41.8.", "The remaining notes are on the crystal's structure and ground state.", "Learned potentials relaxed some other structures of this formula and put them higher, and DFT didn't calculate them, so one may still be lower."]}, "run_times": {"this_property": ["r²SCAN single point with band energies, 7 runs (10 atoms, 180 k-points): from 14 s (bands at 85 k-points) to 62 s (bands at 1,667 k-points) on 16 vCPUs (AMD EPYC), summing to 3.5 min.", "BoltzTraP2, band interpolation and Boltzmann transport, 4 runs (10 atoms, 5 bands): from 4 s (85 irreducible k-points) to 13 s (1,667 irreducible k-points) on 4 vCPUs (Intel Xeon), summing to 25 s.", "Together these used 57 vCPU-minutes."]}}